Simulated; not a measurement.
{"formula": "La3Co3Zn", "space_group": "Cmcm", "property": "relaxed structure and formation energy", "method": {"name": "r²SCAN", "program": "dft", "known_error": "On magnetic metals in our tests, it missed measured formation enthalpies by 0.08 eV per atom and volumes by 2% on average. Its competing phases and elements may have used any of our builds. Put on one zero, their energies agreed within 0.13 meV per atom in nine of ten, but about one magnetic run in fifty ended in another state."}, "notes": ["A learned potential took the relaxation's first steps, and DFT finished it. No distortion of lower symmetry was looked for, except any that an order of spins or orbitals brings, so the crystal may be unstable against one.", "The hull is built from a list of measured and predicted phases of these elements, in the same method. Most of those were relaxed by a learned potential and then loosely by DFT, which in a few left the potential's cell as it was.", "In our tests the cohesive energies of 22 transition metals missed by 0.4 eV per atom on average, and a compound carries its elements' errors in proportion.", "The states at the Fermi level are averaged over about 0.1 eV.", "A label such as La1 counts that element's sites, in the structure's order.", "The formation energy is relative to double hcp La, ferromagnetic fcc Co (lower in r²SCAN than its usual form) and hcp Zn.", "Our list of phases has no other structure of this formula, so none was compared.", "r²SCAN puts the magnetic metals Cr, Fe and Co too low in energy beside many of their compounds, so one that has been made can seem unstable, most of all where that element is among its competing phases. In our tests, the formation energies of CoSb, Co₂P, Zr₂Co, HfCo₂, FeGe, FeSi and Cr₃Si lay about 0.1 to 0.2 eV per atom above measured ones, but those of Pt's alloys with Cr or Fe (CrPt₃, FePt, FePt₃ and Fe₃Pt) lay about as far below.", "r²SCAN can give a metal moments that are too large, or that the real one lacks, and can choose the wrong order."], "caution": "Some of these results are doubtful; see the notes after them.", "structure": {"cell": {"a": 4.429, "b": 10.829, "c": 12.631}, "sites": [["La", "4c", 0, -0.0252, 0.25], ["La", "8f", 0, 0.2646, 0.1053], ["Co", "4c", 0, 0.6496, 0.25], ["Co", "8f", 0, 0.4388, 0.5822], ["Zn", "4a", 0, 0, 0]], "relaxed_in": "r²SCAN", "before_relaxation": {"source": "a calculated one from the Alexandria database", "space_group": "Cmcm", "cell": {"a": 4.293, "b": 10.039, "c": 13.532}, "sites": [["La", "4c", 0, 0.0064, 0.25], ["La", "8f", 0, 0.2961, 0.102], ["Co", "4c", 0, 0.6921, 0.25], ["Co", "8f", 0, 0.4181, 0.5891], ["Zn", "4a", 0, 0, 0]]}}, "values": {"formation_energy_eV_per_atom": -0.06, "energy_above_hull_meV_per_atom": 77, "cohesive_energy_eV_per_atom": 3.98, "band_gap_eV": 0.0, "states_at_fermi_level_per_eV_per_atom": 0.68, "unenhanced_sommerfeld_coefficient_mJ_per_K2_per_mol_of_atoms": 1.61, "density_g_per_cm3": 7.22, "volume_Å3_per_atom": 21.64, "magnetic_order": "antiferromagnetic", "kind_of_order_is_decided_in_this_method": true, "net_moment_μB_per_formula_unit": 0.0, "dimensions_of_bonding": 3, "is_polar": false, "nearest_neighbours_Å": {"Co–Co": 2.33, "Co–Zn": 2.53, "La–Co": 2.91}, "neighbours": {"La1": "7 Co (2 at 2.91, 4 at 3.20 and 1 at 3.52 Å), 2 Zn at 3.17 Å and 6 La (2 at 3.63 and 4 at 3.66 Å)", "La2": "6 Co at 3.03 to 3.22 Å, 3 Zn (1 at 3.16 and 2 at 3.63 Å) and 6 La (2 at 3.47, 1 at 3.63 and 3 at 3.66 Å)", "Co1": "2 Co at 2.33 Å (131° apart) and 7 La (2 at 2.91, 4 at 3.13 and 1 at 3.52 Å)", "Co2": "2 Co at 2.33 and 2.46 Å, 2 Zn at 2.53 Å and 6 La at 3.03 to 3.22 Å", "Zn": "4 Co at 2.53 Å and 8 La (2 at 3.16, 2 at 3.17 and 4 at 3.63 Å) [icosahedron]"}, "lowest_mixture_of_other_formulas": [{"formula": "LaCo", "space_group": "P6_3/mmc", "share_of_atoms": 0.667, "formation_energy_eV_per_atom": -0.07, "structure_is_from": "our own calculations"}, {"formula": "LaCo2Zn", "space_group": "Pmma", "share_of_atoms": 0.191, "formation_energy_eV_per_atom": -0.177, "structure_is_from": "Alexandria"}, {"formula": "LaZn2", "space_group": "Imma", "share_of_atoms": 0.143, "formation_energy_eV_per_atom": -0.4, "structure_is_from": "the Materials Project"}], "energy_above_that_mixture_meV_per_atom": 77}, "notes_on_the_results": {"notes": ["The crystal's relaxation moved far from the starting structure."]}, "run_times": {"relaxation_and_ground_state": ["The learned potential PET-OMat, first guess at the structure, which DFT may not use (14 atoms): 8 s on 4 vCPUs (AMD EPYC).", "r²SCAN single point, 2 runs (14 atoms): 24 s (144 k-points, light settings) and 30 s (40 k-points, spin-polarised) on 4 vCPUs (AMD EPYC).", "r²SCAN single point, 28 runs (spin-polarised): from 15 s to 83 s (both of those: 14 atoms, 144 k-points, light settings) on 16 vCPUs (AMD EPYC), summing to 15 min.", "r²SCAN relaxation, 3 runs (spin-polarised): from 24 s (14 atoms, 180 k-points, 2 steps) to 73 s (14 atoms, 180 k-points, 9 steps) on 16 vCPUs (AMD EPYC), summing to 2.8 min.", "r²SCAN single point (14 atoms, 144 k-points, spin-polarised, light settings): 1.9 min on 16 vCPUs (AMD EPYC).", "r²SCAN single point with band energies (28 atoms, 144 k-points, bands at 102 k-points, spin-polarised): 2.1 min on 16 vCPUs (AMD EPYC).", "Together these used 5.9 vCPU-hours."]}}